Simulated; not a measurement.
{"formula": "SmDyS2I2", "space_group": "Pmm2", "property": "refractive index and optical absorption", "method": {"name": "r²SCAN+rVV10 by independent particles, moved to HSE06's gap, without excitons, local fields, phonons or spin–orbit coupling", "program": "our DFT code", "known_error": "We have no test with 4f electrons held in the core, and in our tests on 54 other crystals with direct gaps over 1.2 eV, it missed the refractive index measured below the gap by 3% on average."}, "notes": ["The onsets share the error of HSE06's gap. In our tests on six semiconductors with 4f electrons in the core, HSE06's gap was narrower than the measured one, mostly an edge of absorption, by 0.35 eV on average and by up to 0.6.", "The remaining notes are on the crystal's structure and ground state.", "Sm and Dy are calculated as trivalent, with their 4f electrons held in the core, so those moments and levels are left out. Their PAW files are pslibrary's, regenerated with an added f projector that was set by agreement with VASP.", "Sm's empty 4f level may really lie below the conduction band, and narrow the gap.", "The gap in r²SCAN+rVV10 is usually too narrow, unless a real 4f level lies inside it.", "With spin–orbit coupling a gap in r²SCAN+rVV10 is usually too narrow, so it needn't be nearer the real one than the gap without.", "The ground state's values with spin–orbit coupling are our DFT code's without it, plus the changes that VASP finds in r²SCAN, since our DFT code can't add it with our PAW files that hold 4f electrons in the core."], "caution": "Some of these results are doubtful; see the notes after them.", "values": {"refractive_index_at_long_wavelengths": 2.18, "electronic_permittivity": 4.75, "refractive_index_at_589_nm": 2.29, "refractive_index_at_589_nm_by_polarisation": {"along a": 2.36, "along b": 2.28, "along c": 2.23}, "birefringence_at_long_wavelengths": 0.098, "birefringence_at_589_nm": 0.124, "abbe_number": 14, "onset_of_direct_absorption_at_1_per_μm_eV": 3.71, "onset_above_band_gap_eV": 0.24, "onset_of_direct_absorption_at_10_per_μm_eV": 3.92, "direct_absorption_at_589_nm_per_μm": 0, "efficiency_of_an_ideal_solar_cell_0.5_μm_thick_by_direct_absorption_percent": 0.5}, "structure": {"cell": {"a": 4.219, "b": 5.377, "c": 9.203}, "sites": [["Sm", "1a", 0, 0, 0], ["Dy", "1d", 0.5, 0.5, 0.2491], ["S", "1b", 0, 0.5, 0.0603], ["S", "1c", 0.5, 0, 0.1991], ["I", "1b", 0, 0.5, 0.4861], ["I", "1c", 0.5, 0, 0.7554]], "relaxed_in": "r²SCAN+rVV10", "starting_structure": "a calculated one from the Open Quantum Materials Database"}, "ground_state": {"method": "r²SCAN+rVV10", "program": "our DFT code", "energy_above_hull_meV_per_atom": 22, "magnetic_order_without_4f_moments": "none"}, "notes_on_the_results": {"notes": ["Every transition is moved up by 0.55 eV, which makes the least direct gap 3.49 eV, as in HSE06. That is also its band gap, to within 0.02 eV.", "The transition across r²SCAN+rVV10's least direct gap, at Γ, is forbidden or nearly so: its Kane energy 2|p|²/m is under 0.01 eV. The first transition at that point whose mean Kane energy is 1 eV or more lies 0.39 eV higher.", "Some polarisation reaches 1 per μm at 3.68 eV, and at 3.79 eV all of them do, a spread of 0.11 eV. By axis, it is first reached at 3.79 eV along a, 3.68 eV along b and 3.75 eV along c.", "Up to 10 eV, the mean ε₂, smoothed by 0.1 eV, has peaks of 6.3 at 4.4 eV, 5.6 at 5.6 eV and 7.5 at 7.6 eV.", "Local fields would lower the index and the absorption most for light polarised perpendicular to its layers. In our tests on four layered semiconductors, that index less the one within the layers was 0.2 to 0.6 too high, so a large birefringence may be half the real one, and a small one many times too small or of the wrong sign. If p, d or f levels of I form a band edge, spin–orbit coupling mixes them, which can brighten a weak or forbidden transition, though not one that parity forbids, and can shrink the spread between polarisations. The 4f electrons of Sm and Dy are held in the core, so every transition from or to them is missing, and the real crystal can absorb light below these onsets.", "Spin–orbit coupling, which is left out, narrows the least direct gap by an estimated 0.17 eV, and may move the onsets by as much.", "The remaining notes are on the crystal's structure and ground state.", "The ground state's band edges weren't searched for again with spin–orbit coupling, so its gap with that may be too wide."]}, "run_times": {"this_property": ["Our DFT code, HSE06 single point with band energies (6 atoms, 64 k-points, bands at 5 k-points): 2.3 min on 16 vCPUs (Intel Xeon).", "Our DFT code, r²SCAN+rVV10 single point with independent-particle optics (6 atoms, 80 k-points, 40-point k-mesh for the optics, 81 bands, k·p interpolation between the k-points): 51 s on 4 vCPUs (Intel Xeon).", "Our DFT code, r²SCAN+rVV10 single point with independent-particle optics (6 atoms, 80 k-points, 1 k-point for the optics, 25 empty bands): 29 s on 4 vCPUs (Intel Xeon).", "Together these used 42 vCPU-minutes."]}}